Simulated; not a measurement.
{"formula": "La2CoPtC", "space_group": "P4/mmm", "property": "magnetic moments under pressure", "method": {"name": "r²SCAN, from cells of slightly less and more volume with the shape and atoms relaxed, at 0 K", "program": "dft", "known_error": "In our tests of r²SCAN on three strongly magnetic metals, the net moment's fall with pressure was within 12% of the measured one in two of them, but three times too small in YFe₂, and in 29 crystals whose d ln m/d ln V was 1 or more, another meta-GGA found no magnetic order in half, and typically differed by a factor of two in the rest."}, "notes": ["The values leave out spin–orbit coupling.", "The remaining notes are on the crystal's structure and ground state.", "r²SCAN puts the magnetic metals Cr, Fe and Co too low in energy beside many of their compounds, so one that has been made can seem unstable, most of all where that element is among its competing phases.", "r²SCAN can give a metal moments that are too large, or that the real one lacks, and can choose the wrong order."], "structure": {"cell": {"a": 5.31, "c": 3.626}, "sites": [["La", "2e", 0, 0.5, 0.5], ["Co", "1a", 0, 0, 0], ["Pt", "1c", 0.5, 0.5, 0], ["C", "1b", 0, 0, 0.5]], "relaxed_in": "r²SCAN", "starting_structure": "a calculated one from the Alexandria database"}, "values": {"log_moment_slope_with_log_volume": 2.38, "hydrostatic_bulk_modulus_GPa": 100}, "ground_state": {"method": "r²SCAN", "program": "dft", "energy_above_hull_meV_per_atom": 87, "magnetic_order": "antiferromagnetic"}, "notes_on_the_results": {"notes": ["With 2% less and more volume (steps of 0.02 in ln V), and the shape and atoms relaxed, in the same magnetic order, the pressure changes by +2.09 and −1.93 GPa, which is a bulk modulus of 100 GPa. Each 1% of volume changes a by 0.36% and c by 0.28%.", "The integral of the spin density's size, which is 0.36 μB per atom, changes by −4.92% when squeezed and by +4.60% when stretched, so d ln m/d ln V is 2.38."]}, "run_times": {"this_property": ["r²SCAN relaxation in a fixed cell, 6 runs (10 atoms, 420 k-points, spin-polarised, 1 step): 10 to 43 s each on 16 vCPUs, summing to 2.7 min."]}}